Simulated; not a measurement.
{"material": "amorphous SiO₂/largely crystalline HfO₂ with an oxide layer of 50% Al and 50% Ga", "family": "dipole layers between amorphous silica and largely crystalline hafnia", "design": {"dopant": "Ga", "codopant": "Al", "share": 50}, "added_cations_1e14_per_cm2": {"Al": 3.63, "Ga": 3.63}, "method": "Learned potentials made this structure. NEP89 quenched the two films, and PET-MAD relaxed them, and then, with every mass set to 25 u, melted the middle of the stack at 5000 K, held it at 3200 K for 4.5 ps, cooled it to 1400 K in 9 ps and then to 100 K, and relaxed it. r²SCAN at 500 eV (PAW, Γ point, dipole correction) then relaxed it for up to 12 steps, towards 0.12 eV/Å. Atoms tagged 0 stayed where the potentials put them, and those tagged 2 moved as one body. The undoped stacks' and crystalline oxides' values were calculated beforehand in the DFT code, with the same PAW files. A threshold shift is the vacuum step of a blank, which is the same stack with a layer of HfO₂, less this stack's.", "check_against_measurements": "This method missed its check: for six elements, differences between mean shifts were 0.32 V off, where 0.25 was allowed and predicting no change gives 0.44. That supports a large change's direction, and not its size. The other quantities are unchecked. Measured with Al alone, in other stacks: +40 mV for each 10¹⁴/cm² (Suarez-Segovia et al., IEEE Electron Device Letters), and +0.12 V for 0.56 nm of its oxide (Zheng et al., IEEE Transactions on Electron Devices, 2022). No measured shift was compared for Ga.", "limits": "There is no silicon channel, gate metal or fixed charge, and the layer was put at the interface by hand. The potentials have no explicit long-range electrostatics. PET-MAD's energies favour large dipoles more than r²SCAN's do, so it probably exaggerates differences between layers. The slab's free faces can set its gap. The melt's height is fixed by an assumed volume for each oxide, which the added thickness mostly repeats.", "note": "This is one small glass. Its step scatters from glass to glass by 0.6 to 1.2 V, depending on the layer, so only the mean of many is a prediction. A state's shares are as the DFT code divides it among the atoms, and another division would give other shares.", "zero_of_the_shifts": "The blank only adds HfO₂ to HfO₂, which should shift nothing, yet its vacuum step lies 0.26 ± 0.05 V from that of the stack with no layer, for an unknown cause. So the zero of these shifts is unsure by about that much, and those from the blank were mostly more negative than the measured ones.", "threshold_shift_of_all_cells_V": {"mean": 0.173, "standard_error": 0.076, "cells": 128, "mean_from_the_stack_with_no_layer": 0.437}, "r2SCAN": {"vacuum_step_hafnia_less_silica_eV": -1.965, "slab_gap_eV": 4.293, "highest_filled_state_shares": {"Si": 0.03, "O": 0.95, "Hf": 0.0, "Al": 0.01, "Ga": 0.01}, "lowest_empty_state_shares": {"Si": 0.04, "O": 0.53, "Hf": 0.2, "Al": 0.05, "Ga": 0.17}, "threshold_shift_V": -0.117, "largest_force_left_eV_per_angstrom": 0.115, "dopants": {"Al": {"effective_coordination_number": 4.27, "oxygen_bond_angstrom": 1.813, "share_of_its_oxygens_on_Si": 0.44, "share_of_its_oxygens_on_Hf": 0.56}, "Ga": {"effective_coordination_number": 3.64, "oxygen_bond_angstrom": 1.828, "share_of_its_oxygens_on_Si": 0.71, "share_of_its_oxygens_on_Hf": 0.21}}, "Si_O_Si_bridges": 39, "oxygens_on_one_Si": 18, "O_O_bonds": 0}, "structure_from_the_learned_potentials": {"cell_angstrom": [10.5, 10.5, 29.0], "elements": "Si Si Si O O Si O Si O O O O O Si O Si O Si O O O Si O O Si O O O O O Si Si Si O Si Si O Si O O O O Si O Si O O O O O Si Si O O O Si Si O O O Si O O Si O O O O O O O O Hf O O O Hf O O O O O O O O O O O Hf Hf O O O O Hf O Hf Hf Hf Hf Hf O O O O Hf O Hf O Hf Hf O O O O Hf O O Hf O Hf Hf Hf O O Hf Hf O Hf Hf O O O O Hf O O O O O O O O O O O O O O O Al Al O O Ga O Al Al O Ga Ga O Ga O", "tags": "10000010011110101010001000001111110011000001101000111111111011110110100012221221221222211111122111212121121212221121112221122111221221211122122111111111111111111111", "positions_angstrom": [[5.567, 6.379, 11.743], [4.351, 6.326, 9.061], [2.448, 8.462, 8.212], [2.838, 4.144, 6.372], [7.627, 9.33, 5.514], [5.653, 1.527, 7.961], [5.029, 0.868, 9.295], [7.677, 0.293, 6.208], [6.146, 0.677, 6.642], [1.805, 2.401, 15.52], [5.924, 7.967, 11.822], [4.243, 6.267, 10.737], [5.711, 6.017, 13.398], [7.079, 5.138, 6.314], [6.104, 0.128, 12.203], [1.261, 4.443, 6.622], [1.431, 3.347, 10.557], [0.442, 7.311, 6.562], [4.079, 9.528, 10.983], [1.574, 8.473, 6.828], [0.241, 3.421, 5.82], [9.214, 2.897, 6.137], [0.006, 8.423, 13.345], [8.537, 1.519, 5.478], [8.112, 7.9, 6.144], [5.745, 7.101, 8.902], [7.882, 7.853, 7.765], [10.353, 6.924, 8.013], [9.458, 3.86, 10.16], [8.132, 1.89, 12.0], [0.213, 7.287, 9.623], [5.122, 9.346, 12.177], [9.295, 8.323, 12.259], [0.64, 5.876, 10.304], [7.291, 6.694, 8.754], [4.309, 4.074, 7.05], [4.278, 9.26, 13.549], [10.465, 9.09, 14.8], [3.362, 9.729, 8.56], [4.557, 2.524, 7.363], [8.149, 4.062, 5.753], [8.451, 0.153, 7.626], [8.473, 1.536, 8.495], [9.895, 8.053, 10.791], [3.715, 0.118, 9.868], [7.405, 5.312, 7.906], [1.449, 8.326, 9.47], [3.285, 7.091, 8.126], [7.002, 2.208, 8.564], [9.685, 7.836, 5.71], [4.588, 9.549, 15.121], [0.339, 2.828, 16.116], [8.233, 6.52, 10.003], [6.458, 5.096, 11.226], [5.014, 9.849, 17.997], [6.723, 1.514, 12.737], [9.273, 0.848, 11.449], [9.128, 0.992, 9.852], [0.293, 1.261, 11.827], [4.376, 4.826, 8.485], [1.696, 2.05, 11.487], [7.31, 4.434, 14.6], [2.619, 1.1, 10.516], [0.485, 4.355, 9.777], [0.984, 4.418, 8.241], [8.822, 9.901, 12.087], [3.804, 8.374, 15.955], [9.368, 2.627, 7.735], [7.211, 1.314, 14.298], [7.318, 6.586, 5.58], [1.026, 5.926, 5.984], [5.529, 4.662, 6.125], [1.181, 9.824, 19.34], [3.86, 6.343, 21.7], [6.348, 1.096, 23.459], [3.86, 9.842, 21.701], [6.768, 2.898, 19.374], [6.39, 6.343, 21.502], [1.143, 6.339, 21.523], [4.982, 6.334, 17.917], [6.347, 4.594, 23.456], [3.548, 1.089, 23.52], [5.321, 2.874, 17.954], [8.787, 8.091, 23.522], [1.102, 4.589, 23.479], [6.348, 8.099, 23.452], [9.117, 2.836, 21.708], [5.259, 4.572, 19.862], [6.544, 9.752, 19.305], [3.947, 8.112, 17.891], [7.65, 7.908, 18.92], [10.475, 4.561, 19.783], [0.241, 7.854, 15.879], [6.389, 9.85, 21.498], [2.399, 6.34, 23.102], [0.33, 1.901, 17.467], [6.385, 6.414, 19.418], [0.938, 5.976, 16.159], [10.235, 1.088, 22.002], [9.079, 0.957, 18.157], [7.64, 9.841, 23.087], [5.196, 8.131, 19.847], [1.144, 9.841, 21.522], [1.529, 4.926, 14.681], [7.647, 5.018, 18.878], [2.399, 2.838, 23.102], [2.378, 6.042, 17.505], [10.232, 4.587, 22.005], [0.093, 8.07, 19.981], [7.64, 6.34, 23.089], [2.399, 9.84, 23.103], [9.117, 9.838, 21.706], [2.419, 8.087, 19.165], [10.471, 1.098, 19.854], [6.392, 2.839, 21.5], [1.358, 2.732, 19.396], [2.492, 4.631, 19.648], [5.228, 1.105, 19.858], [7.64, 2.837, 23.088], [3.547, 8.09, 23.519], [4.978, 4.592, 21.983], [3.915, 4.517, 18.259], [8.871, 8.129, 17.168], [1.144, 2.834, 21.52], [3.863, 2.841, 21.704], [1.156, 6.408, 19.416], [3.975, 1.16, 18.279], [6.168, 9.517, 15.313], [4.978, 8.094, 21.981], [4.98, 1.092, 21.982], [2.415, 10.308, 17.633], [1.103, 8.091, 23.48], [8.786, 4.587, 23.52], [5.737, 2.764, 12.687], [10.233, 8.09, 22.004], [10.063, 6.397, 17.958], [10.191, 9.686, 17.994], [2.522, 1.103, 19.736], [1.104, 1.092, 23.479], [8.79, 1.086, 23.521], [8.677, 2.962, 18.578], [9.117, 6.34, 21.71], [3.546, 4.592, 23.517], [7.694, 9.893, 17.5], [2.789, 2.846, 17.896], [7.648, 0.963, 19.58], [3.995, 0.517, 15.619], [8.992, 9.549, 15.371], [4.115, 3.954, 14.882], [8.304, 7.183, 12.932], [7.498, 0.054, 15.681], [2.55, 3.512, 14.279], [7.942, 6.962, 15.846], [2.398, 2.583, 12.82], [8.091, 4.833, 10.623], [10.483, 4.274, 16.879], [9.322, 4.648, 18.398], [7.438, 6.345, 14.266], [9.834, 2.732, 14.889], [2.188, 0.547, 15.91], [8.053, 2.808, 15.102], [7.959, 1.613, 16.537], [5.548, 4.134, 13.861], [1.02, 10.26, 14.863]]}, "structure_after_r2SCAN": {"cell_angstrom": [10.5, 10.5, 29.0], "elements": "Si Si Si O O Si O Si O O O O O Si O Si O Si O O O Si O O Si O O O O O Si Si Si O Si Si O Si O O O O Si O Si O O O O O Si Si O O O Si Si O O O Si O O Si O O O O O O O O Hf O O O Hf O O O O O O O O O O O Hf Hf O O O O Hf O Hf Hf Hf Hf Hf O O O O Hf O Hf O Hf Hf O O O O Hf O O Hf O Hf Hf Hf O O Hf Hf O Hf Hf O O O O Hf O O O O O O O O O O O O O O O Al Al O O Ga O Al Al O Ga Ga O Ga O", "tags": "10000010011110101010001000001111110011000001101000111111111011110110100012221221221222211111122111212121121212221121112221122111221221211122122111111111111111111111", "positions_angstrom": [[5.59, 6.319, 11.713], [4.351, 6.326, 9.061], [2.448, 8.462, 8.212], [2.838, 4.144, 6.372], [7.627, 9.33, 5.514], [5.653, 1.527, 7.961], [5.053, 0.856, 9.294], [7.677, 0.293, 6.208], [6.146, 0.677, 6.642], [1.956, 2.264, 15.349], [5.954, 7.908, 11.771], [4.246, 6.234, 10.737], [5.788, 5.963, 13.373], [7.079, 5.138, 6.314], [6.19, 0.071, 12.086], [1.261, 4.443, 6.622], [1.463, 3.391, 10.568], [0.442, 7.311, 6.562], [4.095, 9.516, 10.956], [1.574, 8.473, 6.828], [0.241, 3.421, 5.82], [9.214, 2.897, 6.137], [0.122, 8.35, 13.178], [8.537, 1.519, 5.478], [8.112, 7.9, 6.144], [5.745, 7.101, 8.902], [7.882, 7.853, 7.765], [10.353, 6.924, 8.013], [9.469, 3.835, 10.137], [8.169, 1.904, 11.955], [0.22, 7.289, 9.6], [5.182, 9.306, 12.1], [9.333, 8.325, 12.183], [0.614, 5.885, 10.312], [7.291, 6.694, 8.754], [4.309, 4.074, 7.05], [4.36, 9.261, 13.486], [10.636, 8.965, 14.657], [3.362, 9.729, 8.56], [4.557, 2.524, 7.363], [8.149, 4.062, 5.753], [8.451, 0.153, 7.626], [8.473, 1.536, 8.495], [9.819, 8.089, 10.672], [3.734, 0.111, 9.849], [7.405, 5.312, 7.906], [1.47, 8.309, 9.482], [3.285, 7.091, 8.126], [7.002, 2.208, 8.564], [9.685, 7.836, 5.71], [4.749, 9.444, 15.048], [0.493, 2.668, 15.95], [8.186, 6.475, 10.026], [6.439, 4.999, 11.212], [5.203, 9.623, 17.847], [6.773, 1.448, 12.672], [9.332, 0.867, 11.428], [9.161, 0.978, 9.833], [0.343, 1.302, 11.808], [4.376, 4.826, 8.485], [1.755, 2.058, 11.434], [7.445, 4.344, 14.504], [2.612, 1.093, 10.434], [0.487, 4.362, 9.774], [0.984, 4.418, 8.241], [8.906, 9.925, 12.092], [3.976, 8.233, 15.826], [9.368, 2.627, 7.735], [7.301, 1.199, 14.212], [7.318, 6.586, 5.58], [1.026, 5.926, 5.984], [5.529, 4.662, 6.125], [1.384, 9.632, 19.17], [4.096, 6.145, 21.521], [6.583, 0.898, 23.28], [4.096, 9.644, 21.523], [6.981, 2.709, 19.195], [6.625, 6.145, 21.324], [1.378, 6.141, 21.345], [5.202, 6.128, 17.722], [6.582, 4.396, 23.278], [3.783, 0.891, 23.341], [5.552, 2.676, 17.756], [9.023, 7.893, 23.344], [1.337, 4.391, 23.301], [6.583, 7.901, 23.274], [9.352, 2.638, 21.529], [5.466, 4.372, 19.668], [6.74, 9.57, 19.14], [4.138, 7.876, 17.742], [7.846, 7.723, 18.779], [10.706, 4.374, 19.621], [0.391, 7.701, 15.703], [6.625, 9.652, 21.32], [2.634, 6.142, 22.924], [0.521, 1.69, 17.263], [6.59, 6.214, 19.234], [1.108, 5.84, 16.007], [10.47, 0.89, 21.824], [9.277, 0.77, 17.996], [7.876, 9.643, 22.908], [5.4, 7.918, 19.679], [1.379, 9.643, 21.343], [1.702, 4.819, 14.528], [7.874, 4.825, 18.745], [2.634, 2.64, 22.924], [2.574, 5.918, 17.331], [10.467, 4.39, 21.826], [0.3, 7.866, 19.804], [7.875, 6.142, 22.911], [2.634, 9.642, 22.925], [9.352, 9.641, 21.527], [2.636, 7.905, 19.039], [10.698, 0.914, 19.674], [6.627, 2.641, 21.321], [1.596, 2.538, 19.213], [2.725, 4.441, 19.426], [5.45, 0.915, 19.666], [7.875, 2.639, 22.91], [3.783, 7.892, 23.34], [5.214, 4.394, 21.805], [4.136, 4.308, 18.02], [9.054, 7.971, 17.04], [1.38, 2.636, 21.342], [4.098, 2.643, 21.525], [1.374, 6.224, 19.238], [4.195, 0.953, 18.072], [6.332, 9.372, 15.173], [5.213, 7.896, 21.802], [5.215, 0.894, 21.804], [2.571, 10.112, 17.489], [1.338, 7.893, 23.301], [9.021, 4.389, 23.342], [5.753, 2.671, 12.688], [10.468, 7.892, 21.826], [10.251, 6.213, 17.798], [10.376, 9.494, 17.85], [2.753, 0.922, 19.561], [1.339, 0.894, 23.301], [9.025, 0.889, 23.343], [8.905, 2.778, 18.425], [9.353, 6.142, 21.532], [3.782, 4.394, 23.339], [7.866, 9.719, 17.346], [3.0, 2.637, 17.7], [7.865, 0.772, 19.434], [4.179, 0.404, 15.637], [9.175, 9.438, 15.236], [4.259, 3.868, 14.907], [8.361, 7.192, 12.886], [7.664, -0.092, 15.54], [2.73, 3.415, 14.187], [8.07, 6.829, 15.755], [2.575, 2.522, 12.723], [8.058, 4.763, 10.549], [10.714, 4.1, 16.748], [9.544, 4.455, 18.254], [7.537, 6.28, 14.174], [9.957, 2.62, 14.746], [2.333, 0.431, 15.809], [8.178, 2.684, 14.989], [8.135, 1.454, 16.408], [5.665, 4.075, 13.83], [1.235, 10.097, 14.725]]}, "run_times": ["melt and quench of 2 cells with the learned potential PET-MAD, 64 runs (164 atoms): 2,013 to 5,082 s each on 4 vCPUs (AMD EPYC, Intel Xeon).", "r²SCAN relaxation, 128 runs (164 atoms): 107 to 628 s each on 16 vCPUs (AMD EPYC, Intel Xeon).", "HSE06 single point, 4 runs (164 atoms): 346 to 918 s each on 16 vCPUs (AMD EPYC, Intel Xeon)."]}